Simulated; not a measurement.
{"formula": "Ba2MnPt4Sn3", "space_group": "P-4m2", "property": "Mössbauer parameters", "of": {"nucleus": "119Sn"}, "method": {"name": "r²SCAN", "program": "dft", "known_error": "In our tests its isomer shifts missed 27 measured ones by 0.12 mm/s on average, and its splittings were typically a quarter off, and too large for tin(II)."}, "notes": ["The parameters are for atoms at rest. Velocities are for the γ ray of 23.87 keV. The splitting has the sign of eQVzz, for the excited level's tabulated quadrupole moment Q of −132 mb (Stone, IAEA, INDC(NDS)-0833, 2021). A site's number counts its element's sites in the structure's order.", "The hyperfine field rests on the calculated magnetic order, leaves out its orbital and dipolar parts, and isn't given as a value. At Sb in Pd₂MnSb it was 15% too large (Phys. Rev. C 13, OSTI 7362589).", "The isomer shift is against CaSnO₃ or SnO₂, from the density at the nucleus by a straight line that is fitted to the measured shifts of 27 sites. How well it ranks similar crystals hasn't been tested.", "Spin–orbit coupling is left out, which can move the gradients at and beside Pt and Sn. In our tests it moved some heavy elements' by next to nothing, and Bi's in Bi₂Se₃ by over half.", "The gradients are those of the magnetic state, whose order, uneven filling of the orbitals or slight distortion can give a site a gradient or an asymmetry that the structure's symmetry forbids.", "The remaining notes are on the crystal's structure and ground state.", "r²SCAN can give a metal moments that are too large, or that the real one lacks, and can choose the wrong order."], "structure": {"cell": {"a": 4.712, "c": 10.693}, "sites": [["Ba", "2g", 0, 0.5, 0.2519], ["Mn", "1a", 0, 0, 0], ["Pt", "1c", 0.5, 0.5, 0.5], ["Pt", "1d", 0, 0, 0.5], ["Pt", "2g", 0, 0.5, 0.8777], ["Sn", "1b", 0.5, 0.5, 0], ["Sn", "2g", 0, 0.5, 0.6229]], "relaxed_in": "r²SCAN", "starting_structure": "a calculated one from the Alexandria database"}, "values": {"sites": {"Sn1": {"isomer_shift_mm_per_s": 1.73, "quadrupole_splitting_mm_per_s": 0.24, "Vzz_1e21_V_per_m2": -2.95, "asymmetry": 0, "Vzz_axis": "along c", "contact_hyperfine_field_T": null}, "Sn2": {"isomer_shift_mm_per_s": 1.76, "quadrupole_splitting_mm_per_s": 0.18, "Vzz_1e21_V_per_m2": -2.15, "asymmetry": 0.33, "Vzz_axis": "along c (towards a neighbouring Pt)", "contact_hyperfine_field_T": null}}, "mean_isomer_shift_mm_per_s": 1.75}, "ground_state": {"method": "r²SCAN", "program": "dft", "energy_above_hull_meV_per_atom": 73, "magnetic_order": "antiferromagnetic"}, "notes_on_the_results": {"notes": ["At Sn1 the calculation gives a contact hyperfine field of zero.", "At Sn2 the calculation gives a contact hyperfine field of zero.", "By Löwdin's projections, Sn1's valence shell holds 1.42 s and 2.95 p electrons, of which the p orbital along the axis of Vzz holds 0.96 electrons, and the two across it 0.99 each on average; Sn2's valence shell holds 1.40 s and 2.73 p electrons, of which the p orbital along the axis of Vzz holds 0.93 electrons, and the two across it 0.90 each on average. These counts move charge from anions to cations, so they compare only between sites with like neighbours, and to about 0.03 electron. In our tests an imbalance of under 0.2 electron followed the gradient poorly. In a few test crystals an s electron was worth about +3.6 mm/s of shift, and a p electron −0.4."]}, "run_times": {"this_property": ["r²SCAN single point with electric field gradients, 2 runs (20 atoms, spin-polarised): 23 s (243 k-points) and 98 s (392 k-points) on 16 vCPUs.", "r²SCAN single point (20 atoms, 243 k-points, spin-polarised): 74 s on 16 vCPUs (Intel Xeon).", "Together these used 52 vCPU-minutes."]}}